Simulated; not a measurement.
{"formula": "BaCuSF", "space_group": "P4/nmm", "property": "an insulator's quasiparticle gap, as photoemission measures it", "method": {"name": "G₀W₀, starting from the crystal as relaxed in r²SCAN", "program": "dft", "settings": {"start": "PBE"}, "as_run": ["G₀W₀ from PBE, by the DFT code, on the structure that r²SCAN relaxed in the DFT code, with the screening's full dependence on frequency and without spin–orbit coupling or phonons."], "by_quantity": ["band gap, least direct gap: G₀W₀ from PBE"], "in_general": "One step of many-body perturbation theory corrects a starting functional's band edges for screened exchange and correlation. Excitons, phonons and spin–orbit coupling, which usually lower absorption edges, are left out. Started from r²SCAN it averaged 0.1 eV above 24 simple solids' measured gaps, and started from HSE06 0.3, scattering by 0.2. Those tests extrapolated the basis, where this calculation takes the DFT code's correction for it, and their errors needn't hold where compact d or f levels form a band edge. The DFT code calculates the quasiparticle levels. Our own scripts extrapolate them in k-points, apply the DFT code's correction for the incomplete basis, interpolate the corrections onto the crystal's denser bands, and for heavy atoms may estimate spin–orbit coupling from its effect in r²SCAN.", "caveats": ["One step of GW depends on its start. From PBE it usually leaves gaps too narrow, most with shallow filled d levels, or where it more than doubles PBE's gap."]}, "notes": ["G₀W₀ from PBE, by the DFT code, on the structure that r²SCAN relaxed in the DFT code, with the screening's full dependence on frequency and without spin–orbit coupling or phonons."], "caution": "Some of these results are doubtful; see the notes after them.", "structure": {"origin_choice": 2, "cell": {"a": 4.092, "c": 9.071}, "sites": [["Ba", "2c", 0.25, 0.25, 0.3209], ["Cu", "2a", 0.75, 0.25, 0], ["S", "2c", 0.25, 0.25, 0.8568], ["F", "2b", 0.75, 0.25, 0.5]], "relaxed_in": "r²SCAN", "starting_structure": "a calculated one from the Materials Project"}, "values": {"band_gap_by_G₀W₀_from_PBE_in_eV": 3.05, "least_direct_gap_by_G₀W₀_from_PBE_in_eV": 3.05, "excess_of_the_least_direct_gap_over_the_band_gap_by_G₀W₀_from_PBE_in_eV": 0}, "notes_on_the_results": {"notes": ["Band gap by G₀W₀: 3.05 eV, direct, at Γ. Other k-points, in another valley or along a flat band, lie so near an edge in energy that whether the gap is direct is too close to tell. Taken at face value, the valence band is 0.01 eV lower at Z than at Γ.", "In PBE, G₀W₀'s two edge states lie 1.59 eV apart. With bare exact exchange in place of PBE's exchange and correlation they would lie 10.7 eV apart, so screening takes back 7.7 eV. The quasiparticles' weights Z are 0.72 at the top and 0.79 at the bottom.", "Convergence: 50 k-points, with the screening and the empty bands cut off at 100 eV, give an unconverged 2.54 eV between the final edge states. Extrapolating the mesh, from 16 and 50 points, changes that by +0.02 eV. The DFT code's own correction for the incomplete basis, taken from two further runs on that finer mesh, one without it and one with it and with the program's own choice of bands and screening cutoff, changes those states' separation by +0.49 eV. The numerical error is about ±0.25 eV, mostly from the basis. That error's share from the basis isn't measured for this crystal, but is taken as 40% of the correction, and at least 0.25 eV.", "The compact d levels of Cu converge very slowly with the basis in GW, so where they form a band edge, the gap rests on the DFT code's correction for that basis, and may be off by a few tenths of an eV. Spin–orbit coupling changes r²SCAN's gap by under 0.02 eV."], "on_the_method": {"caveats": ["The compact d levels of Cu converge very slowly with the basis in GW, so where they form a band edge, the gap rests on the DFT code's correction for that basis, and may be off by a few tenths of an eV.", "The numerical error is about ±0.25 eV, mostly from the basis. That error's share from the basis isn't measured for this crystal, but is taken as 40% of the correction, and at least 0.25 eV."], "uncertainty_of_the_calculation": {"band gap": "0.25 eV"}}}, "run_times": {"this_calculation": ["G₀W₀@PBE quasiparticle energies with their ground state, 2 runs (8 atoms, 387 bands, 100 eV screening cutoff): 30 s (16 k-points) and 2.6 min (50 k-points) on 4 vCPUs (AMD EPYC).", "G₀W₀@PBE quasiparticle energies without the basis correction, with their ground state (8 atoms, 50 k-points, 387 bands, 100 eV screening cutoff): 74 s on 4 vCPUs (Intel Xeon).", "G₀W₀@PBE quasiparticle energies with the basis correction, with their ground state (8 atoms, 50 k-points, 250 bands, 100 eV screening cutoff): 78 s on 4 vCPUs (Intel Xeon).", "r²SCAN single point with band energies (8 atoms, 64 k-points, bands at 12 k-points): 5 s on 4 vCPUs (AMD EPYC).", "r²SCAN+SOC single point with band energies (8 atoms, 64 k-points, with a search for the band edges over many further k-points): 21 s on 16 vCPUs (Intel Xeon).", "Together these used 29 vCPU-minutes."]}}